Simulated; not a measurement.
{"formula": "B2O3", "space_group": "Cmc2_1", "property": "point defect", "of": {"defect": "F on O's site", "site": ["O", "4a", 0, 0.2453, 0.9325]}, "method": {"name": "r²SCAN supercell at one k-point, searched from several starting structures in PBEsol, corrected for its size, and set against HSE06's band edges", "program": "VASP 6.6.1, with our DFT code for the band edges and the permittivity, and pydefect 0.10.1 for the correction"}, "notes": ["A charge more negative than −1 would be unusual for this defect, and isn't counted. Its last electrons may be trapped on the host's atoms beside it. Whether a charge more negative than −1 is stable isn't known, since that turns on an energy that this method can't give.", "The remaining notes are on the crystal's structure and ground state.", "The measured crystal that matches it was made under high pressure, and may be only metastable at normal pressure.", "A real form can lie above another if it is made at high pressure or temperature. DFT can also misrank two forms, as r²SCAN puts rutile above anatase, and hcp Co above bcc.", "The gap in r²SCAN is typically 20 to 30% too narrow, by our tests."], "caution": "Some of these results are doubtful; see the notes after them.", "structure": {"cell": {"a": 7.809, "b": 4.617, "c": 4.132}, "sites": [["B", "8b", 0.1651, 0.1591, 0], ["O", "4a", 0, 0.2453, 0.9325], ["O", "8b", 0.2091, 0.1304, 0.3505]], "relaxed_in": "r²SCAN", "starting_structure": "a measured one from the Crystallography Open Database"}, "values": {"host_band_gap_eV": 10.64, "stable_charges": [1, -1], "further_charges_may_be_stable": true, "transition_levels": [{"charges": "+1/-1", "above_valence_band_eV": 5.89, "below_conduction_band_eV": 4.74}], "formation_energy_with_fermi_level_at_valence_band_top_eV": {"+1": -3.21, "-1": 8.58}, "formation_energy_with_fermi_level_in_mid_gap_eV": 2.11, "growth_for_these_energies": {"favours_the_defect": "most", "chemical_potentials_from_elements_at_0_K_eV": {"F": -4.0, "O": -4.09}, "in_equilibrium_with": ["solid B₆O from the Materials Project", "solid BOF from our own calculations"]}}, "ground_state": {"method": "r²SCAN", "program": "our DFT code", "energy_above_hull_meV_per_atom": 11, "magnetic_order": "none"}, "notes_on_the_results": {"notes": ["Charges from +1 to −3 were calculated, in a supercell of 120 atoms whose images lie 10.0 Å apart. There, at one mean-value k-point, away from Γ, VASP relaxed 19 defect structures with PBEsol, and then, with r²SCAN, the best at each charge that the defect held. A relaxation stops, often at its first step in the second functional, once it is predicted to gain under 4 meV more in the first or 8 meV in the second, and that gain is counted. One that runs out of steps may have up to 50 meV left. The size correction (after Kumagai and Oba) uses a static permittivity of 6.1 to 6.3 by axis. Of two sites it is on the one that is lowest at a charge of +1, by 1.00 eV in PBEsol. Its other charges were started only there, and on another site its levels may differ.", "Aligned by the mean electrostatic potential, HSE06's valence-band top lies 0.94 eV below r²SCAN's, and its conduction-band bottom 0.34 eV above r²SCAN's, whose gap is 9.35 eV with the supercell's settings. Unless it is said below, a deep level stays put while those edges move, so its depth changes by that edge's shift.", "The level (+1/−1) takes more than one electron at once (negative U), and there the charge 0 lies 1.03 eV higher.", "At a charge of +1, it has 2 B at 1.55 to 1.58 Å, where O had 2 B at 1.38 Å. At a charge of −1, it has 1 B at 1.35 Å, where O had 2 B at 1.38 Å (of which 1 B is now 2.55 Å away), and lies 0.4 Å off the site, and 2 B atoms have moved 0.8 to 1.0 Å off their sites. At a charge of −3, it has 1 B at 1.33 Å, where O had 2 B at 1.38 Å (of which 1 B is now 2.25 Å away), and lies 1.3 Å off the site, and one B atom has moved 1.1 Å off its site.", "These numbers aren't settled, and are only for information. With the Fermi level at the valence-band top, the formation energy came out at 16.90 eV at a charge of −2 and 23.64 eV at −3. Counted from the valence-band top, the runs put the level (−1/−3) at 7.53 eV.", "With the Fermi level at the valence-band top, the formation energy is 3.72 eV at a charge of 0. By these runs that charge is never stable.", "F₂ and O₂ are taken as no richer than at 1000 K and 1 bar, and all else is at 0 K. With the Fermi level less than 3.21 eV above the valence-band top, or less than 2.06 eV below the conduction-band bottom, its energy is below zero, so it would form until it had pushed the Fermi level back.", "Only the nearest neighbours are listed, so longer bonds may be left out. HSE06 often makes so wide a gap too narrow, by a few tenths of an eV or, in the widest, by over 2 eV, so levels may lie further from one edge or both than is given, and one just inside the true gap may be missed. The edges' error also passes into the formation energies of charged states, and of those with a shallow or localised carrier.", "The remaining notes are on the crystal's structure and ground state.", "The crystal lies 11 meV per atom above another structure of this formula, a measured one (COD 1510796) in space group P3_121."], "on_the_method": {"known_error": "Twenty donors' levels were 0.15 eV from measured ones on average, but the seven deeper than 0.1 eV were 0.4 off and the worst 1.4; formation energies were 0.5 eV off for Schottky and Frenkel pairs, nearly all in halides, and a like calculation of neutral oxygen vacancies was 0.8 eV off."}}, "run_times": {"this_property": ["Our DFT code, r²SCAN single point (10 atoms, 120 k-points): 6 s on 4 vCPUs (AMD EPYC).", "Our DFT code, HSE06 single point with band energies (10 atoms, 64 k-points, bands at 4 k-points): 16 s on 16 vCPUs (AMD EPYC).", "Our DFT code, r²SCAN single point with band energies (10 atoms, 7×7×7 k-mesh, bands at 4 k-points): 8 s on 4 vCPUs (AMD EPYC).", "Our DFT code, r²SCAN DFPT Γ-point phonons, permittivity and Born charges with their ground state (10 atoms, 120 k-points, further k-points of its own for the field's response): 11 s on 16 vCPUs (AMD EPYC).", "pydefect, finite-size charge corrections, 20 runs: 2 to 4 s each on 4 vCPUs, summing to 56 s.", "Its runs, timed or not, include those on the perfect crystal, and any on an element, but not those behind its hull of competing phases."]}}